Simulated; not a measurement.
{"title": "CF₄ breaking its C–F bond, on bare rutile GeO₂(110)", "sort": "an etchant's dissociation", "process": "chemical etching, by neutral molecules or atoms in a vacuum, with no ions, light or solvent", "equation": "the surface + CF₄(g) → CF₃ (on 1 O) + F (on 1 Ge)", "notation": "A star marks an atom that is bound to the rest of the solid, a dot a dangling bond, and (g) one molecule or atom in the gas.", "surface": "bare rutile GeO₂(110).", "molecules": ["CF₄, carbon tetrafluoride"], "series": [{"series": "A molecule breaks one of its bonds on a bare surface (the surface: bare rutile GeO₂(110))", "what_changes": "the etchant", "here": "CF₄"}, {"series": "A molecule breaks one of its bonds on a bare surface (the etchant: CF₄)", "what_changes": "the surface and its site", "here": "bare rutile GeO₂(110)"}], "method": {"slab": "The slab was cut from the bulk crystal, with 4 trilayers, of which the lowest 2 are held. Its back is bare and relaxed. For this record DFT relaxed all but the 72 held atoms of the slab's 144 (Ge₄₈O₉₆), in a periodic cell of 10.62 by 10.62 Å at 72° (1.07 nm²) that is 27.5 Å high. The cell's sides and the held atoms' places were set beforehand, with our DFT code, another plane-wave PAW code.", "dft": "Plane-wave PAW DFT in VASP 6.6.1, with a cutoff of 500 eV, the Γ point alone, Gaussian smearing of 0.01 eV and a dipole correction. Each gas is one molecule in a box, at the same cutoff. The PAW datasets are VASP's C_GW_new, F_GW_new, Ge_d and O_GW_new, whose projectors are applied in real space on slabs. Structures were converged on r²SCAN+rVV10's own forces, to 0.03 eV/Å unless a doubt says otherwise, by our optimiser, in which a learned potential only chooses the next point. Each energy is then a single point from a fresh start, with its total moment held at a whole number. Where a closed shell on a slab had orbitals that polarise easily, or a narrow gap, a start with opposed moments was tried too, and a triplet if that won, if the gap was narrow or, in r²SCAN+rVV10, if one atom had filled and empty levels close together. A molecule with a small gap was tried at other total moments. Other methods began from r²SCAN+rVV10's moments, and on a slab kept an open shell's total. The lowest state is given, and that search can miss a lower one. The values in HSE06-D3(BJ), rev-vdW-DF2 and RPBE are such single points on r²SCAN+rVV10's structures, and not those methods' own minima or saddles. RPBE has no dispersion term, so can put a state that dispersion binds, as it does a large adsorbed molecule, far too high. Short launches in RPBE start each run, seed its spins, and print the charges of r²SCAN+rVV10's orbitals, which they then hold still. Their energies and forces, of which VASP can warn, aren't used. HSE06's exact exchange is on VASP's coarser grid (PRECFOCK = Fast), which by an estimate puts about 1% of such cases off by 0.02 to 0.05 eV, or over 10% of a small value.", "search": "Paths were searched with the potential PET-MAD (PET-MAD-S 1.6, learned from r²SCAN without spin), with D3(BJ) added. From 1 choice of reacting atoms it relaxed 112 poses with the bonds half made, tried to climb from 16 of them to saddles, and drove the bonds from 10 other starts, and found 10 paths, repeats included. 3 of the lowest paths were then tried in DFT. The record gives one that runs downhill from the gas if there is one, and otherwise the lowest, preferring those without side reactions. Each saddle has a negative curvature in DFT, and was followed down on both sides. A lower path, or another reaction altogether, may exist. Any barrier between the gas and the path's start wasn't searched for in DFT. Beside those counts, a second search from 40 new starts, with another learned potential, offered DFT two further paths. The lowest product was sought from poses of the whole gas, and then by 206 relaxations in another learned potential, with the fragments set down at random sites or as in like cases' products. DFT relaxed 3 of the forms that those searches gave. The times that are listed leave out those searches' runs on the potentials.", "zero_point_terms": "They are harmonic, from the vibrations of 14 atoms at and around the reacting bonds, with all the others held. DFT's are from central differences of 0.03 Å, which soften the turning of an X–H, so that a free H₂'s or HF's reads up to about 200i cm⁻¹. "}, "known_errors": ["This sort of step hasn't been checked against measurements. Where 17 saddles from the same search were set against experiments, mostly for small molecules on silicon and metals, r²SCAN+rVV10's energy from the gas was off by 0.38 eV on average (70% of their mean size), and too low in 16. These checks, and any counts of repeated searches, are from calculations in our DFT code, another code. The quickest 26 of 28 steps that were searched afresh in both codes had the same sort of outcome, though in one a search found only a part of the path. Their r²SCAN+rVV10 barriers and other energies differed by a mean 0.018 eV (under 2%), and by at most 0.05 eV but for two reaction energies (0.13 and 0.28 eV), whose searches probably found different products. The other 2 weren't compared.", "In a random 44 steps with a whole barrier, a harder search from another seed moved that by a mean 0.04 eV (3%), and lowered no highest saddle by over 0.05 eV, but in two it found only a barrier 0.3 or 0.5 eV (5 or 48%) higher. Of eight with a partial or stray path, it lowered one by 1.05 eV (75% of those barriers' mean). Of 11 with no barrier, it gave a saddle in one. ", "Energies are electronic ones, extrapolated to no smearing, with no zero-point, thermal or entropy terms and no spin–orbit coupling. They hold for this slab and coverage, and the slab's size wasn't varied for this case.", "The usual search tries only some starts, at nearby pairs of sites, so for a dissociation it can miss a much easier route, such as an attack from another side or by a farther atom."], "doubts": ["Binding on this face changes with the number of layers. On the bare slab, split water is bound about 0.1 eV (7%) more weakly than with five or six."], "reacting_bonds": {"mechanism_searched": "One C–F bond parts. The halves were drawn towards open atoms of the surface, but are free to end anywhere, or to part further.", "site_and_mechanism": "with F drawn to Ge and C to O", "bonds_to_break": ["F146–C145"], "pairs_that_the_search_drew_together": ["Ge115–F146", "O139–C145"]}, "outcome": "One saddle was found on the path.", "values": [{"quantity": "barrier", "definition": "The energy of the saddle less that of the adsorbed complex. The path itself starts 0.06 eV above the latter, and no barrier between those two was calculated.", "eV": {"r²SCAN+rVV10": 1.87, "HSE06-D3(BJ)": 2.15, "rev-vdW-DF2": 1.86, "RPBE": 2.12}, "agreement": "The slab's 3 methods with dispersion span 0.29 eV, or 16% of r²SCAN+rVV10's value.", "zero_point_term_to_add_eV": {"r²SCAN+rVV10": -0.01}}, {"quantity": "saddle's energy from the gas", "definition": "The energy of the saddle less that of the reactants apart. It's negative where the saddle lies below the gas's level.", "eV": {"r²SCAN+rVV10": 1.43, "HSE06-D3(BJ)": 1.86, "rev-vdW-DF2": 1.57, "RPBE": 2.34}, "agreement": "The slab's 3 methods with dispersion agree on the sign, and span 0.43 eV, or 30% of r²SCAN+rVV10's value. RPBE, without dispersion, has the same sign as r²SCAN+rVV10.", "zero_point_term_to_add_eV": {"r²SCAN+rVV10": 0.01}}, {"quantity": "reverse barrier", "definition": "The energy of the saddle less that of the path's end.", "eV": {"r²SCAN+rVV10": 2.99, "HSE06-D3(BJ)": 3.22, "rev-vdW-DF2": 2.81, "RPBE": 2.71}, "agreement": "The slab's 3 methods with dispersion span 0.41 eV, or 14% of r²SCAN+rVV10's value.", "zero_point_term_to_add_eV": {"r²SCAN+rVV10": -0.03}}, {"quantity": "largest rise", "definition": "Each method's own largest rise from one state to a later one, between the reactants and the products, among the states that it calculated. In r²SCAN+rVV10 it's from the adsorbed complex to the saddle.", "eV": {"r²SCAN+rVV10": 1.87, "HSE06-D3(BJ)": 2.15, "rev-vdW-DF2": 1.86, "RPBE": 2.34}, "agreement": "The slab's 3 methods with dispersion span 0.29 eV, or 16% of r²SCAN+rVV10's value.", "zero_point_term_to_add_eV": {"r²SCAN+rVV10": -0.01}}, {"quantity": "adsorption energy", "definition": "The energy of the adsorbed complex less that of the reactants apart. It's negative where the gas binds, before it reacts. Only places near the reacting sites were searched.", "eV": {"r²SCAN+rVV10": -0.44, "HSE06-D3(BJ)": -0.29, "rev-vdW-DF2": -0.29, "RPBE": 0.23}, "agreement": "The slab's 3 methods with dispersion agree on the sign, and span 0.15 eV, or 34% of r²SCAN+rVV10's value. RPBE, without dispersion, has the opposite sign to r²SCAN+rVV10.", "zero_point_term_to_add_eV": {"r²SCAN+rVV10": 0.02}}, {"quantity": "reaction energy", "definition": "The energy of the path's end less that of the reactants apart. It's negative where the step releases energy. The product is the minimum in which this path ends, and may not be the lowest.", "eV": {"r²SCAN+rVV10": -1.56, "HSE06-D3(BJ)": -1.35, "rev-vdW-DF2": -1.24, "RPBE": -0.37}, "agreement": "The slab's 3 methods with dispersion agree on the sign, and span 0.32 eV, or 21% of r²SCAN+rVV10's value. RPBE, without dispersion, has the same sign as r²SCAN+rVV10.", "zero_point_term_to_add_eV": {"r²SCAN+rVV10": 0.03}}], "rate_constants": {"about": "log₁₀ of rates in s⁻¹ over one saddle at one site, by harmonic transition-state theory. Each takes its method's energies, and r²SCAN+rVV10's quantum vibrations of the atoms that the zero-point terms cover, with those under 50 cm⁻¹ raised to that. The spread is that of the methods with dispersion. It isn't the whole error, since tunnelling, other paths, anharmonic motion and the other atoms' entropy are left out. None is given where a barrier is too low for the theory, or from a molecule that the method binds by under 3kT. They haven't been checked against measurements, and aren't rates of growth or etching.", "tables": [{"of": "From the gas over the saddle. It's for a free site and an ideal gas at 1 Torr, and holds while adsorbed molecules mostly desorb again. None is given where they would mostly fill the site.", "rates": [{"celsius": 25, "log10_per_second": {"r²SCAN+rVV10": -23.2, "HSE06-D3(BJ)": -30.6, "rev-vdW-DF2": -25.6, "RPBE": -38.6}, "spread_in_decades": 7.4}, {"celsius": 250, "log10_per_second": {"r²SCAN+rVV10": -12.4, "HSE06-D3(BJ)": -16.6, "rev-vdW-DF2": -13.8, "RPBE": -21.2}, "spread_in_decades": 4.2}, {"celsius": 600, "log10_per_second": {"r²SCAN+rVV10": -6.5, "HSE06-D3(BJ)": -9.0, "rev-vdW-DF2": -7.3, "RPBE": -11.7}, "spread_in_decades": 2.5}]}, {"of": "From the adsorbed complex over the saddle. The molecule can desorb instead, so this doesn't rank gases by how readily they react.", "rates": [{"celsius": 25, "log10_per_second": {"r²SCAN+rVV10": -19.6, "HSE06-D3(BJ)": -24.4, "rev-vdW-DF2": -19.6, "RPBE": null}, "spread_in_decades": 4.8}, {"celsius": 250, "log10_per_second": {"r²SCAN+rVV10": -6.1, "HSE06-D3(BJ)": -8.8, "rev-vdW-DF2": -6.0, "RPBE": null}, "spread_in_decades": 2.8}, {"celsius": 600, "log10_per_second": {"r²SCAN+rVV10": 1.1, "HSE06-D3(BJ)": -0.5, "rev-vdW-DF2": 1.2, "RPBE": null}, "spread_in_decades": 1.7}]}, {"of": "Backwards from the path's end over the saddle.", "rates": [{"celsius": 25, "log10_per_second": {"r²SCAN+rVV10": -37.3, "HSE06-D3(BJ)": -41.2, "rev-vdW-DF2": -34.3, "RPBE": -32.6}, "spread_in_decades": 6.9}, {"celsius": 250, "log10_per_second": {"r²SCAN+rVV10": -15.6, "HSE06-D3(BJ)": -17.8, "rev-vdW-DF2": -13.9, "RPBE": -12.9}, "spread_in_decades": 3.9}, {"celsius": 600, "log10_per_second": {"r²SCAN+rVV10": -4.1, "HSE06-D3(BJ)": -5.4, "rev-vdW-DF2": -3.0, "RPBE": -2.5}, "spread_in_decades": 2.4}]}]}, "notes": ["A separate search over sites and conformers found no product of this equation alone that lies more than 0.05 eV below this path's."], "states": {"about": "All of these are r²SCAN+rVV10's, unless a key names another method. An atom's number is its place in the cell, and a bonded neighbour is any atom within about 1.3 times the sum of the covalent radii, which at a saddle can be a mere contact. Energies count from the surface before the step, with any arriving gas far away. An imaginary wavenumber is from DFT's curvature along a direction that the optimiser's model gave, so its size is roughly a lower limit. Stiff vibrations are the harmonic ones above 1300 cm⁻¹, of the atoms around the reacting bonds alone. A slab's gap and edges are those of the whole thin slab at its k-points, surface states and underside included, so they aren't the material's own. Where a molecule has no bound empty level, its LUMO is a state of its box. The dipole is the whole cell's, and is positive where its positive end is on top. Bader's charges are from VASP's smooth valence density, in basins that critic2 found, and in tests lay up to 0.23 e from those of our DFT code (about 6% of Si's, and 10% of H's). ", "in_order": [{"state": "the surface before the step", "is": "a minimum", "bonded_neighbours_Å": {"Ge115": "O103 1.80, O132 1.87, O127 1.87, O138 1.87, O133 1.87", "O139": "Ge121 1.79, Ge126 1.79"}, "bader_charges_e": {"Ge115": 2.5, "O139": -1.21}, "gap_eV": {"r²SCAN+rVV10": 2.26, "HSE06-D3(BJ)": 3.49}, "band_edges_from_the_vacuum_eV": {"r²SCAN+rVV10": {"highest_filled": -8.28, "lowest_empty": -6.02}, "HSE06-D3(BJ)": {"highest_filled": -9.17, "lowest_empty": -5.68}}, "dipole_e_Å": -0.01}, {"state": "the arriving gas", "is": "a molecule of CF₄", "lengths_Å": {"F146–C145": 1.32}, "bonded_neighbours_Å": {"C145": "F148 1.32, F149 1.32, F146 1.32, F147 1.32", "F146": "C145 1.32"}, "bader_charges_e": {"C145": 2.64, "F146": -0.66}, "homo_lumo_gap_eV": {"r²SCAN+rVV10": 10.78, "HSE06-D3(BJ)": 11.86}}, {"state": "the adsorbed complex", "is": "a minimum off the path, the lowest that was found with the gas whole, which may lie at another site", "energy_eV": -0.44, "lengths_Å": {"F146–C145": 1.35, "F146–Ge115": 2.63, "F147–Ge116": 2.87}, "bonded_neighbours_Å": {"Ge115": "O103 1.80, O133 1.86, O127 1.86, O138 1.87, O132 1.87", "Ge116": "O104 1.80, O127 1.86, O133 1.86, O128 1.87, O134 1.87", "C145": "F148 1.31, F149 1.31, F147 1.34, F146 1.35", "F146": "C145 1.35", "F147": "C145 1.34"}, "bader_charges_e": {"Ge115": 2.51, "Ge116": 2.5, "C145": 2.63, "F146": -0.67, "F147": -0.67, "sum over the atoms from the gas": 0.0}, "gap_eV": {"r²SCAN+rVV10": 2.28, "HSE06-D3(BJ)": 3.51}, "dipole_e_Å": 0.19}, {"state": "the path's start", "is": "a minimum", "energy_eV": -0.38, "lengths_Å": {"F146–C145": 1.36, "Ge115–F146": 2.55, "O139–C145": 3.28}}, {"state": "the saddle", "is": "a saddle", "energy_eV": 1.43, "lengths_Å": {"F146–C145": 2.29, "Ge115–F146": 1.82, "O139–C145": 2.46}, "stiff_vibrations_per_cm": [1495, 1579], "bonded_neighbours_Å": {"Ge115": "F146 1.82, O127 1.89, O132 1.89, O138 1.89, O133 1.89, O103 1.94", "O139": "Ge121 1.84, Ge126 1.84", "C145": "F149 1.25, F148 1.25, F147 1.26", "F146": "Ge115 1.82"}, "bader_charges_e": {"Ge115": 2.6, "O139": -1.22, "C145": 2.6, "F146": -0.72, "sum over the atoms from the gas": 0.05}, "gap_eV": {"r²SCAN+rVV10": 1.33, "HSE06-D3(BJ)": 2.49}, "dipole_e_Å": 1.13}, {"state": "the path's end", "is": "a minimum", "energy_eV": -1.56, "lengths_Å": {"F146–C145": 3.35, "Ge115–F146": 1.74, "O139–C145": 1.38}, "bonded_neighbours_Å": {"Ge115": "F146 1.74, O132 1.89, O127 1.89, O138 1.91, O133 1.91, O103 2.01", "O139": "C145 1.38, Ge121 1.98, Ge126 1.99", "C145": "F147 1.32, F149 1.32, F148 1.35, O139 1.38", "F146": "Ge115 1.74"}, "bader_charges_e": {"Ge115": 2.6, "O139": -1.25, "C145": 2.54, "F146": -0.72, "sum over the atoms from the gas": -0.14}, "gap_eV": {"r²SCAN+rVV10": 2.3, "HSE06-D3(BJ)": 3.54}, "dipole_e_Å": -0.11}]}, "structures": {"about": "Positions in Å of the reacting groups and the atoms that hold them, with the vacuum along +z. The minima and saddles are r²SCAN+rVV10's. The slab is periodic in its plane, so two bonded atoms may be printed a cell apart.", "the path's start": "O103 8.80 2.52 14.68; Ge115 8.79 2.52 16.49; Ge121 11.78 0.85 16.86; Ge126 9.45 -0.84 16.86; O127 9.28 4.31 16.75; O132 6.95 2.62 16.75; O133 10.64 2.43 16.77; O138 8.30 0.74 16.77; O139 10.61 0.01 17.93; C145 9.18 1.99 20.12; F146 8.70 2.66 19.03; F147 8.74 2.61 21.19; F148 8.73 0.76 20.08; F149 10.49 2.02 20.08", "the saddle": "O103 8.79 2.53 14.74; Ge115 8.82 2.49 16.68; Ge121 11.79 0.87 16.80; Ge126 9.43 -0.84 16.79; O127 9.32 4.31 16.75; O132 6.93 2.58 16.75; O133 10.71 2.42 16.64; O138 8.29 0.68 16.64; O139 10.57 0.06 17.91; C145 9.76 0.91 20.07; F146 8.93 2.34 18.49; F147 8.81 1.52 20.64; F148 9.66 -0.34 20.12; F149 10.87 1.47 20.05", "the path's end": "O103 8.80 2.52 14.75; Ge115 8.80 2.52 16.76; Ge121 11.85 0.92 16.72; Ge126 9.35 -0.88 16.72; O127 9.33 4.33 16.70; O132 6.91 2.59 16.70; O133 10.71 2.41 16.67; O138 8.30 0.67 16.66; O139 10.58 0.06 17.97; C145 10.76 -0.19 19.31; F146 8.85 2.44 18.50; F147 9.60 -0.40 19.90; F148 11.52 -1.30 19.46; F149 11.37 0.82 19.89"}, "run_times": ["search for the step's paths with the learned potential PET-MAD and D3(BJ) (149 atoms): 2,569 s on 16 vCPUs (AMD EPYC).", "starts for a second search with the learned potential PET-MAD and D3(BJ) (149 atoms): 571 s on 8 vCPUs (AMD EPYC).", "searches for saddles and their ends with a learned potential, and not DFT (149 atoms): 55 s on one shared H100.", "single points on a second search's paths with the learned potential PET-MAD and D3(BJ) (149 atoms): 90 s on 4 vCPUs (AMD EPYC).", "r²SCAN+rVV10 relaxation in VASP, with the learned potential PET-MAD choosing the steps, 6 runs (144 to 149 atoms): 717 to 1,335 s each on 32 vCPUs (AMD EPYC, Intel Xeon).", "r²SCAN+rVV10 single point in VASP, after a rough start in RPBE, 9 runs (144 to 149 atoms): 495 to 785 s each on 32 vCPUs (AMD EPYC, Intel Xeon).", "r²SCAN+rVV10 relaxation of a molecule in VASP, with the learned potential PET-MAD choosing the steps (5 atoms): 335 s on 8 vCPUs (AMD EPYC).", "r²SCAN+rVV10 single point of a molecule in VASP, after a rough start in RPBE (5 atoms): 136 s on 8 vCPUs (AMD EPYC).", "r²SCAN+rVV10 search for saddles and their ends in VASP, with the learned potential PET-MAD choosing the steps (149 atoms): 9,499 s on 32 vCPUs (AMD EPYC).", "rev-vdW-DF2 single point of a molecule in VASP, after a rough start in RPBE (5 atoms): 41 s on 8 vCPUs (AMD EPYC).", "RPBE single point of a molecule in VASP, after a rough start in RPBE (5 atoms): 19 s on 8 vCPUs (AMD EPYC).", "HSE06-D3(BJ) single point of a molecule in VASP, after a rough start in RPBE (5 atoms): 29 s on 8 vCPUs (AMD EPYC).", "rev-vdW-DF2 single point in VASP, after a rough start in RPBE, 4 runs (144 to 149 atoms): 653 to 2,827 s each on 16 vCPUs (AMD EPYC, Intel Xeon).", "RPBE single point in VASP, after a rough start in RPBE, 4 runs (144 to 149 atoms): 461 to 1,063 s each on 16 vCPUs (AMD EPYC, Intel Xeon).", "HSE06-D3(BJ) single point in VASP, after a rough start in RPBE, 4 runs (144 to 149 atoms): 1,383 to 3,295 s each on 32 vCPUs (AMD EPYC, Intel Xeon).", "r²SCAN+rVV10 force constants by finite differences in VASP, 4 runs (144 to 149 atoms): 13,425 to 18,084 s each on 32 vCPUs (AMD EPYC, Intel Xeon).", "r²SCAN+rVV10 force constants by finite differences in VASP (5 atoms): 697 s on 8 vCPUs (AMD EPYC)."]}